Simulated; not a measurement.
{"formula": "RbAg2TaBr8", "space_group": "P-1", "property": "electric field gradients and quadrupole couplings", "method": {"name": "r²SCAN+rVV10", "program": "dft", "known_error": "In our tests on 74 crystals, 83 quadrupole couplings of various elements lay typically 10% from the measured ones, and within 25% four times in five, though small ones can be far off."}, "notes": ["The gradients are for atoms at rest. Vzz is the tensor's principal value of largest size. A coupling is the size of eQVzz/h, for the isotope's tabulated quadrupole moment Q (Stone, IAEA, INDC(NDS)-0833, 2021). A site's number counts its element's sites in the structure's order.", "Spin–orbit coupling is left out, which can move the gradients at and beside Ta. In our tests it moved some heavy elements' by next to nothing, and Bi's in Bi₂Se₃ by over half.", "The remaining notes are on the crystal's structure and ground state.", "r²SCAN+rVV10 puts Cu's and Ag's filled d levels too high, so such a compound's gap is typically 1 to 2 eV too narrow, and can close."], "caution": "Some of these results are doubtful; see the notes after them.", "structure": {"cell": {"a": 6.534, "b": 7.169, "c": 8.773, "alpha": 70.85, "beta": 81.83, "gamma": 83.25}, "sites": [["Rb", "1a", 0, 0, 0], ["Ag", "2i", 0.4776, 0.4971, 0.8166], ["Ta", "1g", 0, 0.5, 0.5], ["Br", "2i", 0.0463, 0.5083, 0.782], ["Br", "2i", 0.1619, 0.8228, 0.3793], ["Br", "2i", 0.3474, 0.3092, 0.4866], ["Br", "2i", 0.4949, 0.8078, 0.9204]], "relaxed_in": "r²SCAN+rVV10", "starting_structure": "a calculated one from the Alexandria database"}, "values": {"sites": {"Rb": {"Vzz_1e21_V_per_m2": -3.44, "asymmetry": 0.39, "isotope": "87Rb", "quadrupole_coupling_size_MHz": 11.1, "highest_NQR_line_MHz": 5.68}, "Ag": {"Vzz_1e21_V_per_m2": -7.23, "asymmetry": 0.97}, "Ta": {"Vzz_1e21_V_per_m2": 9.73, "asymmetry": 0.55, "isotope": "181Ta", "quadrupole_coupling_size_MHz": 746, "highest_NQR_line_MHz": 155}, "Br1": {"Vzz_1e21_V_per_m2": 19.8, "asymmetry": 0.52, "Vzz_axis": "towards a neighbouring Ta", "isotope": "79Br", "quadrupole_coupling_size_MHz": 148, "highest_NQR_line_MHz": 77.1}, "Br2": {"Vzz_1e21_V_per_m2": 17.0, "asymmetry": 0.2, "Vzz_axis": "towards a neighbouring Ta", "isotope": "79Br", "quadrupole_coupling_size_MHz": 127, "highest_NQR_line_MHz": 63.9}, "Br3": {"Vzz_1e21_V_per_m2": -16.5, "asymmetry": 0.92, "Vzz_axis": "at 89° to its shortest bond (to Ta)", "isotope": "79Br", "quadrupole_coupling_size_MHz": 123, "highest_NQR_line_MHz": 69.5}, "Br4": {"Vzz_1e21_V_per_m2": -13.4, "asymmetry": 0.64, "Vzz_axis": "at 88° to its shortest bond (to Ag)", "isotope": "79Br", "quadrupole_coupling_size_MHz": 100, "highest_NQR_line_MHz": 53.4}}}, "ground_state": {"method": "r²SCAN+rVV10", "program": "dft", "energy_above_hull_meV_per_atom": 81, "magnetic_order": "none"}, "notes_on_the_results": {"notes": ["By Löwdin's projections, Br1's p orbital along the axis of Vzz holds 1.67 electrons, and the two across it 1.85 each on average; Br2's p orbital along the axis of Vzz holds 1.66 electrons, and the two across it 1.82 each on average; Br3's p orbital along the axis of Vzz holds 1.84 electrons, and the two across it 1.72 each on average. These counts move charge from anions to cations, so they compare only between sites with like neighbours, and to about 0.03 electron. In our tests an imbalance of under 0.2 electron followed the gradient poorly.", "Where the asymmetry is near 1, Vzz's sign and axis say little."]}, "run_times": {"this_property": ["r²SCAN+rVV10 single point with electric field gradients (12 atoms, 112 k-points): 15 s on 16 vCPUs (Intel Xeon).", "r²SCAN+rVV10 single point (12 atoms, 112 k-points): 20 s on 16 vCPUs (Intel Xeon).", "Together these used 9.3 vCPU-minutes."]}}